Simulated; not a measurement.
{"material": "amorphous Sc₀.₉Hf₀.₁O₁.₅₅ on InP", "family": "amorphous insulators on silicon, germanium and other cubic channels", "design": {"channel": "InP", "host": "Sc", "guest": "Hf", "share": 0.1, "nitrogen": 0}, "what": "one periodic stack of amorphous Sc₀.₉Hf₀.₁O₁.₅₅ and InP(001), with two interfaces", "formula": "Hf6In48Sc52O102P40", "method": "A stack is periodic, with two abrupt interfaces on InP(001), and has no native oxide, interlayer, hydrogen or fixed charge. Both of the channel's faces end in In. The insulator has just enough extra anions to take the electrons of the faces' cut bonds. The insulator was melted and quenched between the faces by the learned potential PET-MAD, with every mass set to 25 u, under restraints that keep the channel whole, its back bonds free of anions, the anions apart and the film unpolarised. Then r²SCAN relaxed it for up to about eight steps at one k-point, with the channel's inner planes held, and lined up the two sides by the potentials at their atoms. The insulator's edges are medians over 6 cells of the glass alone, which PET-MAD quenched and r²SCAN relaxed. They are from PBE0 with 1/ε∞ of exact exchange, in one snapshot of PET-MAD's zero-point and 300 K vibrations. The channel's edges are HSE06's at r²SCAN's lattice, with the valence edge raised as spin–orbit coupling raises r²SCAN's. The code is our DFT code, but for the channel's lattice and spin–orbit shift and the glass's ε∞, which are VASP's.", "check_against_measurements": {"summary": "This method failed its check, against internal photoemission from one group on 12 channels and photoemission from seven groups on silicon. Between channels, a change in the insulator's conduction edge over the channel's valence edge was 0.68 eV off (root mean square), where 0.5 was allowed and predicting no change gives 0.70. A change of insulator was 0.69 eV off for electrons, against 0.64, and 0.87 for holes, against 0.92. Without silica, both were about twice as far off as predicting no change. Against internal photoemission, the conduction edges of insulators other than silica lay 0.5 eV too low on silicon, on average, and 0.5 eV too high on germanium. Barriers for holes were 0.7 eV too high on average, and Al₂O₃'s and HfO₂'s on silicon 0.9 to 2.3 eV too high. Nine of the alloy channels weren't compared, SiGe among them. The channel's gap, which the barrier for electrons subtracts, is unchecked, as are the density, the permittivity and the bonds.", "properties": {}}, "caveats": ["The potential feels no long-range field, and it sets where the ions near the interface end up, and so the interface's dipole. Melting eight pairs again in r²SCAN moved their mean barriers by up to 0.7 eV, and the standard errors leave that out.", "A stack has a gap if r²SCAN gives it over 0.3 eV at its one k-point. The others are averaged in, and the mean is unsound if they are the majority.", "By our own rule, a cell is partly crystallised if its cations' strongest Bragg peak is over half a perfect crystal's. Glassy ones have 0.15 to 0.4 of it, and some lie between.", "The hybrid's gaps of these glasses can miss those of real films by about 2 eV either way. Silica's is 9.9 eV against a measured 8.9 (Afanas'ev and Stesmans, 2000)."], "this_stack": {"electron_barrier_ev": 2.455, "hole_barrier_ev": 2.064, "r2scan_gap_at_one_k_point_ev": 1.629}, "mean_of_all_stacks": {"electron_barrier_ev": 2.581, "hole_barrier_ev": 1.937, "percent_with_a_gap": 100.0}, "partly_crystallised": false, "strongest_bragg_peak_of_the_cations": 0.188, "mean_atom_of_the_channel_faces": {"bonds_to_insulator_anions": 2.375, "bonds_to_insulator_cations": 0.25, "bonds_along_the_face": 0.0, "share_with_under_four_bonds": 0.062}, "largest_force_left_ev_angstrom": 0.113, "quench_ps": 13.8, "structure_from_learned_potential": {"lattice_angstrom": [[11.81, 0.0, 0.0], [0.0, 11.81, 0.0], [0.0, 0.0, 32.625]], "sites_fractional": [["In", 0.0365, 0.0448, 0.4604], ["In", 0.2803, 0.2531, 0.4531], ["In", 0.9879, 0.4878, 0.4518], ["In", 0.2852, 0.7735, 0.4488], ["In", 0.4817, 0.0275, 0.4581], ["In", 0.732, 0.2091, 0.4485], ["In", 0.4882, 0.4858, 0.4486], ["In", 0.7315, 0.7623, 0.4705], ["P", 0.1294, 0.3733, 0.4106], ["P", 0.379, 0.1292, 0.401], ["P", 0.1285, 0.884, 0.4126], ["P", 0.381, 0.626, 0.4047], ["P", 0.6323, 0.3697, 0.4093], ["P", 0.8868, 0.1163, 0.4062], ["P", 0.6213, 0.8806, 0.415], ["P", 0.8683, 0.6369, 0.4134], ["In", 0.0026, 0.2532, 0.3625], ["In", 0.2478, 0.9987, 0.3616], ["In", 0.0007, 0.7527, 0.3658], ["In", 0.2465, 0.5002, 0.3625], ["In", 0.5062, 0.2552, 0.36], ["In", 0.7504, 0.9924, 0.364], ["In", 0.5097, 0.7567, 0.363], ["In", 0.756, 0.5069, 0.3642], ["P", 0.125, 0.125, 0.3167], ["P", 0.375, 0.375, 0.3167], ["P", 0.125, 0.625, 0.3167], ["P", 0.375, 0.875, 0.3167], ["P", 0.625, 0.125, 0.3167], ["P", 0.875, 0.375, 0.3167], ["P", 0.625, 0.625, 0.3167], ["P", 0.875, 0.875, 0.3167], ["In", 0.0, 0.0, 0.2715], ["In", 0.25, 0.25, 0.2715], ["In", 0.0, 0.5, 0.2715], ["In", 0.25, 0.75, 0.2715], ["In", 0.5, 0.0, 0.2715], ["In", 0.75, 0.25, 0.2715], ["In", 0.5, 0.5, 0.2715], ["In", 0.75, 0.75, 0.2715], ["P", 0.125, 0.375, 0.2262], ["P", 0.375, 0.125, 0.2262], ["P", 0.125, 0.875, 0.2262], ["P", 0.375, 0.625, 0.2262], ["P", 0.625, 0.375, 0.2262], ["P", 0.875, 0.125, 0.2262], ["P", 0.625, 0.875, 0.2262], ["P", 0.875, 0.625, 0.2262], ["In", 0.0, 0.25, 0.181], ["In", 0.25, 0.0, 0.181], ["In", 0.0, 0.75, 0.181], ["In", 0.25, 0.5, 0.181], ["In", 0.5, 0.25, 0.181], ["In", 0.75, 0.0, 0.181], ["In", 0.5, 0.75, 0.181], ["In", 0.75, 0.5, 0.181], ["P", 0.125, 0.125, 0.1357], ["P", 0.375, 0.375, 0.1357], ["P", 0.125, 0.625, 0.1357], ["P", 0.375, 0.875, 0.1357], ["P", 0.625, 0.125, 0.1357], ["P", 0.875, 0.375, 0.1357], ["P", 0.625, 0.625, 0.1357], ["P", 0.875, 0.875, 0.1357], ["In", 0.9927, 0.001, 0.09], ["In", 0.2492, 0.2516, 0.0917], ["In", 0.0075, 0.4937, 0.0901], ["In", 0.2552, 0.744, 0.0905], ["In", 0.5018, 0.9983, 0.0905], ["In", 0.7533, 0.2472, 0.0906], ["In", 0.5043, 0.5051, 0.0875], ["In", 0.7399, 0.759, 0.0863], ["P", 0.1211, 0.3574, 0.0436], ["P", 0.379, 0.1308, 0.0468], ["P", 0.1116, 0.8552, 0.049], ["P", 0.384, 0.6344, 0.0392], ["P", 0.6355, 0.3745, 0.0403], ["P", 0.8845, 0.1384, 0.0432], ["P", 0.6197, 0.8945, 0.0384], ["P", 0.8852, 0.6279, 0.0441], ["In", 0.0153, 0.232, 0.9804], ["In", 0.2259, 0.0061, 0.017], ["In", 0.0303, 0.7131, 0.9924], ["In", 0.2691, 0.4743, 0.0073], ["In", 0.5043, 0.2476, 0.9969], ["In", 0.749, 0.0596, 0.9901], ["In", 0.4566, 0.8123, 0.9921], ["In", 0.8107, 0.4611, 0.0051], ["Sc", 0.6616, 0.873, 0.674], ["Sc", 0.7267, 0.6736, 0.8376], ["Sc", 0.7688, 0.0665, 0.7311], ["O", 0.3676, 0.3889, 0.4806], ["Hf", 0.0524, 0.4855, 0.9334], ["O", 0.8825, 0.4189, 0.499], ["O", 0.3605, 0.0778, 0.7347], ["O", 0.5792, 0.7643, 0.8488], ["O", 0.1494, 0.5728, 0.9727], ["Sc", 0.0294, 0.0376, 0.7507], ["O", 0.3937, 0.1604, 0.4989], ["O", 0.7605, 0.7252, 0.8968], ["Sc", 0.1656, 0.6279, 0.5423], ["O", 0.4693, 0.1101, 0.6439], ["Hf", 0.6531, 0.8476, 0.91], ["O", 0.0176, 0.7514, 0.851], ["O", 0.166, 0.5814, 0.6193], ["O", 0.6558, 0.678, 0.5835], ["Sc", 0.0481, 0.9177, 0.8401], ["Sc", 0.3464, 0.6523, 0.7813], ["O", 0.112, 0.9979, 0.8893], ["Sc", 0.5184, 0.1096, 0.7021], ["Sc", 0.122, 0.7583, 0.716], ["O", 0.4895, 0.2946, 0.6871], ["O", 0.9965, 0.8443, 0.9513], ["Sc", 0.0446, 0.1661, 0.6102], ["O", 0.5434, 0.202, 0.8563], ["O", 0.1069, 0.9422, 0.7049], ["Sc", 0.7872, 0.0344, 0.5274], ["Hf", 0.4081, 0.4341, 0.5412], ["O", 0.3962, 0.0222, 0.5621], ["O", 0.3723, 0.5838, 0.7208], ["Hf", 0.7591, 0.8163, 0.5852], ["O", 0.3713, 0.7994, 0.5923], ["O", 0.8912, 0.2404, 0.5863], ["O", 0.3474, 0.9289, 0.8851], ["Sc", 0.206, 0.8208, 0.6265], ["O", 0.7652, 0.1571, 0.8455], ["Sc", 0.5366, 0.1906, 0.5377], ["Sc", 0.9842, 0.0018, 0.9299], ["O", 0.7822, 0.4592, 0.5725], ["Sc", 0.9535, 0.5365, 0.7173], ["Sc", 0.6351, 0.5375, 0.548], ["O", 0.7316, 0.8681, 0.5237], ["O", 0.6776, 0.0204, 0.7835], ["Sc", 0.2513, 0.008, 0.9248], ["O", 0.9298, 0.1122, 0.6576], ["Sc", 0.0181, 0.5919, 0.8291], ["O", 0.5893, 0.4825, 0.7184], ["O", 0.139, 0.3325, 0.9395], ["Sc", 0.3011, 0.3025, 0.9211], ["O", 0.5083, 0.5484, 0.5069], ["O", 0.0408, 0.3195, 0.6407], ["Sc", 0.5078, 0.6955, 0.6096], ["Sc", 0.6134, 0.6446, 0.7309], ["O", 0.8525, 0.5575, 0.8421], ["Sc", 0.3228, 0.8709, 0.5362], ["O", 0.2723, 0.3663, 0.7294], ["Sc", 0.2389, 0.0475, 0.6911], ["O", 0.8155, 0.404, 0.7291], ["Sc", 0.2565, 0.1268, 0.5369], ["Sc", 0.4901, 0.3729, 0.8298], ["O", 0.1609, 0.1515, 0.4837], ["O", 0.1076, 0.5118, 0.8754], ["O", 0.8939, 0.7097, 0.5744], ["O", 0.712, 0.6021, 0.7798], ["Sc", 0.4357, 0.4234, 0.7367], ["O", 0.6231, 0.1028, 0.4867], ["O", 0.5071, 0.7853, 0.9304], ["O", 0.6922, 0.0496, 0.6749], ["O", 0.8306, 0.1851, 0.5001], ["O", 0.0525, 0.7762, 0.6577], ["O", 0.0398, 0.3744, 0.7174], ["O", 0.7484, 0.6212, 0.5085], ["Sc", 0.6668, 0.1498, 0.8952], ["Sc", 0.924, 0.7591, 0.9037], ["O", 0.2646, 0.7203, 0.5091], ["Sc", 0.0346, 0.9143, 0.5585], ["Sc", 0.4247, 0.0649, 0.8587], ["O", 0.5165, 0.9291, 0.7072], ["O", 0.1253, 0.5769, 0.7113], ["Sc", 0.4482, 0.9632, 0.6146], ["O", 0.3763, 0.356, 0.9729], ["Sc", 0.7816, 0.1324, 0.6223], ["O", 0.3152, 0.1103, 0.8176], ["O", 0.3446, 0.144, 0.9107], ["O", 0.1174, 0.7678, 0.5753], ["O", 0.2827, 0.8053, 0.7493], ["O", 0.2355, 0.1719, 0.6513], ["O", 0.7356, 0.9195, 0.9534], ["Sc", 0.2539, 0.5542, 0.6735], ["O", 0.8474, 0.9805, 0.5841], ["O", 0.9697, 0.7097, 0.7415], ["O", 0.4831, 0.5362, 0.5853], ["O", 0.8856, 0.1303, 0.9483], ["O", 0.3208, 0.9153, 0.9735], ["O", 0.9271, 0.9639, 0.797], ["O", 0.1499, 0.1622, 0.7316], ["Sc", 0.309, 0.9678, 0.7818], ["O", 0.4169, 0.4979, 0.797], ["O", 0.8118, 0.8345, 0.645], ["O", 0.9263, 0.3927, 0.9652], ["O", 0.8957, 0.9332, 0.8804], ["Sc", 0.7832, 0.3013, 0.5395], ["O", 0.2716, 0.3937, 0.6455], ["O", 0.6618, 0.3685, 0.8127], ["O", 0.4561, 0.2821, 0.78], ["O", 0.889, 0.9455, 0.7189], ["O", 0.5357, 0.7156, 0.6725], ["Sc", 0.2882, 0.2281, 0.7749], ["O", 0.3268, 0.9227, 0.6601], ["Sc", 0.8889, 0.4014, 0.6185], ["O", 0.9524, 0.6219, 0.9388], ["O", 0.1616, 0.2359, 0.5727], ["O", 0.0363, 0.5982, 0.5029], ["Sc", 0.664, 0.3431, 0.7007], ["O", 0.608, 0.3465, 0.5308], ["O", 0.1433, 0.9629, 0.7919], ["Sc", 0.8541, 0.8196, 0.7582], ["Sc", 0.5906, 0.8616, 0.7904], ["Sc", 0.9145, 0.2733, 0.7009], ["Hf", 0.893, 0.5589, 0.5352], ["O", 0.3371, 0.6646, 0.8454], ["Sc", 0.7979, 0.4606, 0.7914], ["Sc", 0.422, 0.7865, 0.8696], ["O", 0.6233, 0.1642, 0.9581], ["Sc", 0.6454, 0.2005, 0.8016], ["Sc", 0.004, 0.6458, 0.6207], ["O", 0.1242, 0.08, 0.9693], ["O", 0.2489, 0.4773, 0.5504], ["Sc", 0.1691, 0.2967, 0.6869], ["O", 0.631, 0.9917, 0.8771], ["O", 0.0802, 0.9805, 0.614], ["O", 0.3708, 0.3966, 0.8765], ["O", 0.1849, 0.9688, 0.5366], ["O", 0.4162, 0.2853, 0.5741], ["O", 0.686, 0.1472, 0.5685], ["Sc", 0.9583, 0.9318, 0.6601], ["O", 0.975, 0.4923, 0.7803], ["O", 0.0029, 0.494, 0.5799], ["O", 0.95, 0.9762, 0.5093], ["O", 0.4954, 0.7396, 0.7596], ["O", 0.8997, 0.163, 0.7451], ["Sc", 0.1559, 0.4074, 0.5969], ["O", 0.7055, 0.7949, 0.729], ["O", 0.4467, 0.9231, 0.8147], ["O", 0.7588, 0.8228, 0.8116], ["O", 0.2686, 0.725, 0.6723], ["Sc", 0.3894, 0.2596, 0.6357], ["Hf", 0.4045, 0.7961, 0.7033], ["Sc", 0.263, 0.4967, 0.8442], ["O", 0.913, 0.5387, 0.657], ["Sc", 0.1413, 0.4454, 0.7636], ["O", 0.5976, 0.8742, 0.6138], ["O", 0.6531, 0.2014, 0.7365], ["O", 0.3925, 0.8897, 0.4802], ["Sc", 0.7939, 0.9907, 0.8339], ["O", 0.7793, 0.2962, 0.6564], ["O", 0.1829, 0.585, 0.7963], ["O", 0.2122, 0.3546, 0.8085]]}, "structure_after_r2scan": {"lattice_angstrom": [[11.81, 0.0, 0.0], [0.0, 11.81, 0.0], [0.0, 0.0, 32.625]], "sites_fractional": [["In", 0.0364, 0.0296, 0.4653], ["In", 0.2712, 0.2514, 0.4526], ["In", 0.9786, 0.4895, 0.4516], ["In", 0.2833, 0.7649, 0.4476], ["In", 0.4659, 0.0209, 0.4598], ["In", 0.727, 0.2033, 0.4457], ["In", 0.4838, 0.481, 0.4496], ["In", 0.7211, 0.7645, 0.4689], ["P", 0.123, 0.3754, 0.4109], ["P", 0.3739, 0.1284, 0.4015], ["P", 0.1257, 0.8793, 0.4128], ["P", 0.3807, 0.6207, 0.4038], ["P", 0.6294, 0.3692, 0.4095], ["P", 0.8866, 0.1086, 0.4074], ["P", 0.6123, 0.8818, 0.4148], ["P", 0.8621, 0.6393, 0.4131], ["In", 0.9983, 0.2489, 0.3635], ["In", 0.2443, 0.9962, 0.3622], ["In", 0.9986, 0.7511, 0.3657], ["In", 0.2433, 0.4976, 0.3622], ["In", 0.5037, 0.2531, 0.3605], ["In", 0.7483, 0.9917, 0.3642], ["In", 0.5074, 0.7546, 0.3626], ["In", 0.754, 0.5059, 0.364], ["P", 0.125, 0.125, 0.3167], ["P", 0.375, 0.375, 0.3167], ["P", 0.125, 0.625, 0.3167], ["P", 0.375, 0.875, 0.3167], ["P", 0.625, 0.125, 0.3167], ["P", 0.875, 0.375, 0.3167], ["P", 0.625, 0.625, 0.3167], ["P", 0.875, 0.875, 0.3167], ["In", 0.0, 0.0, 0.2715], ["In", 0.25, 0.25, 0.2715], ["In", 0.0, 0.5, 0.2715], ["In", 0.25, 0.75, 0.2715], ["In", 0.5, 0.0, 0.2715], ["In", 0.75, 0.25, 0.2715], ["In", 0.5, 0.5, 0.2715], ["In", 0.75, 0.75, 0.2715], ["P", 0.125, 0.375, 0.2262], ["P", 0.375, 0.125, 0.2262], ["P", 0.125, 0.875, 0.2262], ["P", 0.375, 0.625, 0.2262], ["P", 0.625, 0.375, 0.2262], ["P", 0.875, 0.125, 0.2262], ["P", 0.625, 0.875, 0.2262], ["P", 0.875, 0.625, 0.2262], ["In", 0.0, 0.25, 0.181], ["In", 0.25, 0.0, 0.181], ["In", 0.0, 0.75, 0.181], ["In", 0.25, 0.5, 0.181], ["In", 0.5, 0.25, 0.181], ["In", 0.75, 0.0, 0.181], ["In", 0.5, 0.75, 0.181], ["In", 0.75, 0.5, 0.181], ["P", 0.125, 0.125, 0.1357], ["P", 0.375, 0.375, 0.1357], ["P", 0.125, 0.625, 0.1357], ["P", 0.375, 0.875, 0.1357], ["P", 0.625, 0.125, 0.1357], ["P", 0.875, 0.375, 0.1357], ["P", 0.625, 0.625, 0.1357], ["P", 0.875, 0.875, 0.1357], ["In", 0.9922, 0.0007, 0.0895], ["In", 0.2507, 0.25, 0.0913], ["In", 0.0067, 0.4943, 0.0898], ["In", 0.252, 0.7456, 0.0906], ["In", 0.5051, 0.9971, 0.0895], ["In", 0.7525, 0.2473, 0.0909], ["In", 0.5026, 0.5049, 0.0888], ["In", 0.7407, 0.7588, 0.0867], ["P", 0.1211, 0.3565, 0.0431], ["P", 0.3807, 0.1307, 0.0456], ["P", 0.1103, 0.8564, 0.0474], ["P", 0.3798, 0.6304, 0.0407], ["P", 0.6325, 0.3764, 0.0418], ["P", 0.8848, 0.1414, 0.0429], ["P", 0.628, 0.8946, 0.037], ["P", 0.8847, 0.6283, 0.0438], ["In", 0.0215, 0.2336, 0.9809], ["In", 0.2286, 0.0056, 0.0152], ["In", 0.0251, 0.715, 0.9911], ["In", 0.2657, 0.474, 0.0051], ["In", 0.5024, 0.2548, 0.9966], ["In", 0.7534, 0.0792, 0.9856], ["In", 0.4555, 0.8064, 0.9992], ["In", 0.8066, 0.4609, 0.0064], ["Sc", 0.6417, 0.871, 0.6722], ["Sc", 0.6992, 0.6767, 0.8381], ["Sc", 0.7538, 0.072, 0.7255], ["O", 0.3671, 0.3786, 0.4819], ["Hf", 0.045, 0.4848, 0.9335], ["O", 0.8725, 0.4226, 0.4991], ["O", 0.3389, 0.0787, 0.7311], ["O", 0.5508, 0.7423, 0.8601], ["O", 0.1481, 0.5737, 0.9704], ["Sc", 0.0108, 0.0373, 0.7491], ["O", 0.3774, 0.1475, 0.5014], ["O", 0.7502, 0.7498, 0.895], ["Sc", 0.1505, 0.6259, 0.5418], ["O", 0.4385, 0.1011, 0.6436], ["Hf", 0.623, 0.8491, 0.9081], ["O", 0.0081, 0.7495, 0.85], ["O", 0.1541, 0.607, 0.6175], ["O", 0.6457, 0.6764, 0.5835], ["Sc", 0.0405, 0.9144, 0.8386], ["Sc", 0.3291, 0.6483, 0.7852], ["O", 0.1208, 0.9786, 0.8882], ["Sc", 0.4971, 0.1121, 0.701], ["Sc", 0.1034, 0.7585, 0.7149], ["O", 0.4701, 0.2899, 0.6839], ["O", 0.9787, 0.8496, 0.9523], ["Sc", 0.0141, 0.1659, 0.6083], ["O", 0.5326, 0.1913, 0.851], ["O", 0.0866, 0.9421, 0.703], ["Sc", 0.7591, 0.0373, 0.5252], ["Hf", 0.3916, 0.4395, 0.5414], ["O", 0.3325, 0.0061, 0.5667], ["O", 0.3506, 0.5841, 0.7223], ["Hf", 0.7385, 0.8204, 0.5833], ["O", 0.357, 0.7861, 0.5914], ["O", 0.8678, 0.2434, 0.5855], ["O", 0.3557, 0.9073, 0.8826], ["Sc", 0.2015, 0.7842, 0.6243], ["O", 0.7532, 0.1412, 0.8487], ["Sc", 0.5232, 0.2068, 0.5327], ["Sc", 0.9932, 0.004, 0.9282], ["O", 0.7681, 0.4639, 0.5715], ["Sc", 0.9301, 0.538, 0.7176], ["Sc", 0.6203, 0.5405, 0.546], ["O", 0.7074, 0.8679, 0.5226], ["O", 0.6793, 0.0228, 0.7789], ["Sc", 0.2606, 0.9934, 0.9231], ["O", 0.9006, 0.114, 0.6577], ["Sc", 0.0002, 0.5893, 0.8298], ["O", 0.5638, 0.481, 0.7177], ["O", 0.1355, 0.3318, 0.9386], ["Sc", 0.2956, 0.2872, 0.9208], ["O", 0.4902, 0.5551, 0.5065], ["O", 0.0176, 0.3203, 0.6395], ["Sc", 0.4962, 0.6934, 0.6095], ["Sc", 0.5978, 0.64, 0.7311], ["O", 0.831, 0.5642, 0.8424], ["Sc", 0.2799, 0.8611, 0.5357], ["O", 0.2486, 0.3734, 0.7251], ["Sc", 0.2212, 0.0431, 0.6873], ["O", 0.7935, 0.4086, 0.7288], ["Sc", 0.2302, 0.122, 0.5351], ["Sc", 0.4738, 0.3567, 0.828], ["O", 0.1436, 0.1623, 0.4821], ["O", 0.0889, 0.503, 0.8741], ["O", 0.8894, 0.7254, 0.5726], ["O", 0.6908, 0.6007, 0.7805], ["Sc", 0.4122, 0.4228, 0.7376], ["O", 0.6094, 0.1054, 0.4848], ["O", 0.5006, 0.768, 0.939], ["O", 0.6636, 0.0481, 0.6718], ["O", 0.814, 0.1873, 0.5], ["O", 0.0372, 0.7797, 0.6545], ["O", 0.0175, 0.375, 0.7163], ["O", 0.7365, 0.6244, 0.5074], ["Sc", 0.6487, 0.124, 0.8969], ["Sc", 0.9152, 0.7646, 0.9027], ["O", 0.2533, 0.7041, 0.5062], ["Sc", 0.0099, 0.907, 0.555], ["Sc", 0.4224, 0.0491, 0.8528], ["O", 0.5029, 0.924, 0.7138], ["O", 0.1003, 0.5763, 0.71], ["Sc", 0.4183, 0.9539, 0.6136], ["O", 0.3711, 0.3547, 0.9708], ["Sc", 0.7527, 0.1325, 0.6199], ["O", 0.2996, 0.1066, 0.8158], ["O", 0.349, 0.1304, 0.9087], ["O", 0.1277, 0.7849, 0.5675], ["O", 0.2632, 0.8019, 0.7512], ["O", 0.2133, 0.1704, 0.6491], ["O", 0.6973, 0.9785, 0.9377], ["Sc", 0.2339, 0.5467, 0.6757], ["O", 0.8036, 0.9899, 0.5837], ["O", 0.9487, 0.7109, 0.7393], ["O", 0.4716, 0.5353, 0.5852], ["O", 0.899, 0.1334, 0.9485], ["O", 0.3241, 0.9071, 0.974], ["O", 0.9117, 0.9498, 0.7952], ["O", 0.1305, 0.1612, 0.7286], ["Sc", 0.2937, 0.9689, 0.7783], ["O", 0.3981, 0.4916, 0.7976], ["O", 0.7932, 0.8365, 0.6434], ["O", 0.9243, 0.3948, 0.967], ["O", 0.9, 0.939, 0.8785], ["Sc", 0.7693, 0.3072, 0.5374], ["O", 0.2465, 0.3933, 0.642], ["O", 0.6477, 0.3614, 0.8112], ["O", 0.4287, 0.2811, 0.7762], ["O", 0.8687, 0.9453, 0.7168], ["O", 0.5174, 0.7149, 0.6725], ["Sc", 0.2655, 0.2216, 0.7733], ["O", 0.31, 0.9077, 0.6607], ["Sc", 0.8661, 0.4019, 0.6185], ["O", 0.9488, 0.6254, 0.9371], ["O", 0.1357, 0.2355, 0.5713], ["O", 0.021, 0.6012, 0.5027], ["Sc", 0.6411, 0.3434, 0.6999], ["O", 0.597, 0.359, 0.527], ["O", 0.1261, 0.9701, 0.7893], ["Sc", 0.835, 0.8211, 0.7574], ["Sc", 0.5738, 0.8789, 0.7746], ["Sc", 0.8911, 0.2773, 0.7009], ["Hf", 0.8788, 0.5628, 0.5348], ["O", 0.3155, 0.6461, 0.8491], ["Sc", 0.7789, 0.4623, 0.7923], ["Sc", 0.3998, 0.7473, 0.8844], ["O", 0.6243, 0.1886, 0.9568], ["Sc", 0.647, 0.1919, 0.8029], ["Sc", 0.9803, 0.6463, 0.622], ["O", 0.1347, 0.0785, 0.9659], ["O", 0.2307, 0.4744, 0.5503], ["Sc", 0.1459, 0.2937, 0.6851], ["O", 0.5976, 0.9788, 0.8686], ["O", 0.0384, 0.991, 0.6072], ["O", 0.3539, 0.3801, 0.8743], ["O", 0.1447, 0.9691, 0.5224], ["O", 0.4041, 0.2889, 0.5728], ["O", 0.6599, 0.1596, 0.5664], ["Sc", 0.9396, 0.933, 0.6583], ["O", 0.9542, 0.4935, 0.7803], ["O", 0.9886, 0.5001, 0.581], ["O", 0.9176, 0.9705, 0.5078], ["O", 0.4792, 0.7317, 0.7601], ["O", 0.8826, 0.165, 0.7449], ["Sc", 0.1338, 0.3977, 0.5939], ["O", 0.6878, 0.7918, 0.7266], ["O", 0.4427, 0.9387, 0.8038], ["O", 0.7252, 0.8216, 0.8088], ["O", 0.2484, 0.716, 0.677], ["Sc", 0.368, 0.2556, 0.6337], ["Hf", 0.3856, 0.785, 0.7058], ["Sc", 0.2435, 0.4814, 0.8433], ["O", 0.8895, 0.5409, 0.6569], ["Sc", 0.1184, 0.4439, 0.7624], ["O", 0.5752, 0.8703, 0.6125], ["O", 0.6345, 0.2016, 0.7345], ["O", 0.3716, 0.8871, 0.4827], ["Sc", 0.7817, 0.9768, 0.8333], ["O", 0.7575, 0.3007, 0.6557], ["O", 0.1656, 0.5794, 0.7959], ["O", 0.188, 0.3477, 0.8055]]}, "definitions": "The barrier for holes is the channel's valence edge less the insulator's, and that for electrons is the insulator's conduction edge less the channel's. By our own rule, the glass's valence edge passes over one filled level for every 20 anions, which in oxides usually puts it 0.2 to 0.7 eV under the highest, and with nitrogen can put it further. Its conduction edge passes over up to as many empty levels that are spread over fewer than ten atoms.", "run_times": ["r²SCAN and HSE06 on the channel's crystal in our DFT code (8 atoms): 28 s on 16 vCPUs (AMD EPYC).", "melt, quench and vibrations of the glass with PET-MAD, 6 runs (102 atoms): 848 to 882 s each on 4 vCPUs (Intel Xeon).", "r²SCAN relaxation of the glass in our DFT code, 6 runs (102 atoms): 96 to 300 s each on 16 vCPUs (AMD EPYC, Intel Xeon).", "levels of the glass in our DFT code, once with HSE06 and twice with dielectric-dependent PBE0, 6 runs (102 atoms): 408 to 604 s each on 16 vCPUs (AMD EPYC, Intel Xeon).", "melt and quench of the insulator on the channel with PET-MAD, 10 runs (248 atoms): 587 to 1,002 s each on 16 vCPUs (AMD EPYC, Intel Xeon).", "r²SCAN relaxation of the stack in our DFT code, 10 runs (248 atoms): 270 to 643 s each on 16 vCPUs (AMD EPYC, Intel Xeon)."]}